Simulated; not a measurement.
{"formula": "Sc4RuGa3", "space_group": "Pmm2", "property": "Bader charges", "method": {"name": "r²SCAN, with Bader's analysis of the density", "program": "our DFT code", "known_error": "In our tests on over 100 crystals, our DFT code's and VASP's mean charges of an element differed by 0.01 e in the median, and by about 0.3 e at most, in perchlorates, where our DFT code's match a calculation with all the electrons."}, "notes": ["Sites are numbered by element in the order of the structure's list, and are given only where an element's atoms differ by 0.05 e or more.", "A Bader charge is not an oxidation state: in a salt it's usually smaller, and in an alloy it also counts how the atoms share the space.", "Our own script averages the atoms' charges, and gives any maximum of the density on a bond between two like atoms of a non-metal or metalloid to those atoms.", "Electrons between the atoms, as in an electride, count as an atom's unless the density has a maximum there."], "caution": "The crystal's structure or ground state is in some doubt; see the notes after the results.", "structure": {"cell": {"a": 3.465, "b": 4.221, "c": 10.377}, "sites": [["Sc", "1a", 0, 0, 0], ["Sc", "1b", 0, 0.5, 0.3241], ["Sc", "1c", 0.5, 0, 0.5329], ["Sc", "1d", 0.5, 0.5, 0.8103], ["Ru", "1a", 0, 0, 0.743], ["Ga", "1b", 0, 0.5, 0.5916], ["Ga", "1c", 0.5, 0, 0.244], ["Ga", "1d", 0.5, 0.5, 0.093]], "relaxed_in": "r²SCAN", "starting_structure": "a calculated one from the Alexandria database"}, "values": {"mean_charges_e": {"Sc": 1.46, "Ru": -1.96, "Ga": -1.29}, "charges_of_unlike_sites_e": {"Sc1": 1.42, "Sc2": 1.42, "Sc3": 1.49, "Sc4": 1.5}, "mean_basin_volumes_Å3": {"Sc": 12.2, "Ru": 27.4, "Ga": 25.1}}, "ground_state": {"method": "r²SCAN", "program": "our DFT code", "energy_above_hull_meV_per_atom": 79, "magnetic_order": "none"}, "notes_on_the_results": {"notes": ["The remaining notes are on the crystal's structure and ground state.", "Another structure of this formula, one from Alexandria in space group P4/mmm, lies 68 meV per atom below the crystal."]}, "run_times": {"this_property": ["Our DFT code, r²SCAN single point with Bader charges (8 atoms, 560 k-points): 63 s on 4 vCPUs (Intel Xeon)."]}}